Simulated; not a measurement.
{"formula": "ScGa2Ge", "space_group": "P4/mmm", "property": "plasma frequency and Fermi velocity", "method": {"name": "r²SCAN", "program": "The DFT code and BoltzTraP2 26.3.1", "known_error": "In our tests on 28 metals, its plasma frequencies missed the measured ones by 13% in the median and were mostly too high, most of all in the magnets Fe and FeSn, at 1.7 and 2.6 times the measured."}, "notes": ["BoltzTraP2 interpolated the bands from 648 irreducible k-points. The sums over the Fermi surface are at 300 K, without spin–orbit coupling. The plasma frequency is Drude's, unscreened. All electrons are taken to have one mean free path λ, which isn't calculated. Correlations that make electrons heavier are left out."], "values": {"plasma_frequency_eV": 7.07, "rms_fermi_velocity_1e5_m_per_s": 9.48, "resistivity_times_mean_free_path_1e-16_ohm_m2": 10.3, "lowest_plasma_frequency_eV": 6.99, "highest_plasma_frequency_eV": 7.25, "resistivity_times_mean_free_path_along_best_axis_1e-16_ohm_m2": 9.9, "resistivity_times_mean_free_path_along_worst_axis_1e-16_ohm_m2": 10.5}, "structure": {"cell": {"a": 4.002, "c": 4.333}, "sites": [["Sc", "1a", 0, 0, 0], ["Ga", "2e", 0, 0.5, 0.5], ["Ge", "1c", 0.5, 0.5, 0]], "relaxed_in": "r²SCAN", "starting_structure": "a calculated one from the Alexandria database"}, "ground_state": {"method": "r²SCAN", "program": "dft", "energy_above_hull_meV_per_atom": 61, "magnetic_order": "none"}, "notes_on_the_results": {"notes": ["The plasma frequency is 6.99 eV in the ab plane and 7.25 along c, with a root mean square of 7.07. On their own k-mesh, these sums have 0.37 states per eV and atom at the Fermi level.", "The resistivity times λ is 10.5 × 10⁻¹⁶ Ω m² in the ab plane and 9.90 along c, with a harmonic mean of 10.3."]}, "run_times": {"this_property": ["r²SCAN single point with band energies, 5 runs (4 atoms, 588 k-points): from 8 s (bands at 112 k-points) to 12 s (bands at 320 k-points) on 4 vCPUs (AMD EPYC), summing to 49 s.", "BoltzTraP2, band interpolation and Boltzmann transport, 3 runs (4 atoms, 4 bands): from 12 s (270 irreducible k-points) to 13 s (648 irreducible k-points) on 4 vCPUs (AMD EPYC), summing to 38 s.", "Together these used 5.8 vCPU-minutes."]}}